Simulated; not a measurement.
{"formula": "OsP2", "space_group": "Pnnm", "property": "relaxed structure and ground state", "method": {"name": "r²SCAN", "program": "dft", "spin_orbit_shift_from": {"band gap": "r²SCAN+SOC", "formation energy": "r²SCAN+SOC"}, "in_general": "The crystal is relaxed with density functional theory in a plane-wave PAW code, using r²SCAN, a meta-GGA functional, with spin. DFT starts from a learned potential's guess (PET-MAD or PET-OMat) where that lies near the starting structure, and from the starting structure too where the guess goes far. A few collinear magnetic orders are tried wherever a moment survives, and the relaxation keeps the starting symmetry unless such an order lowers it. All this is at 0 K, for perfectly ordered crystals, without zero-point energy, spin–orbit coupling, a Hubbard U or long-range dispersion forces."}, "values": {"volume_Å3_per_atom": 14.78, "density_g_per_cm3": 9.44, "formation_energy_eV_per_atom": -0.607, "cohesive_energy_eV_per_atom": 5.57, "band_gap_eV": 0.9, "least_direct_gap_eV": 1.2, "formation_energy_with_spin_orbit_eV_per_atom": -0.591, "band_gap_with_spin_orbit_eV": 0.87, "magnetic_order": "none"}, "structure": {"cell": {"a": 5.101, "b": 5.909, "c": 2.943}, "sites": [["Os", "2a", 0, 0, 0], ["P", "4g", 0.1633, 0.3729, 0]], "relaxed_in": "r²SCAN", "starting_structure": "a measured one from the Crystallography Open Database", "before_relaxation": {"space_group": "Pnnm", "cell": {"a": 5.101, "b": 5.902, "c": 2.918}, "sites": [["Os", "2a", 0, 0, 0], ["P", "4g", 0.1634, 0.3723, 0]]}}, "measured": ["Measured at an unlisted temperature: a = 5.101 Å, b = 5.902 Å and c = 2.918 Å (Acta Chemica Scandinavica A 31, 253, 1977; COD 9009916). The relaxed volume is 1.0% larger. In the measured cell, the relaxed fractional coordinates put every atom within 0.01 Å of its measured place."], "notes_on_the_results": {"notes": ["Relaxed OsP₂: space group Pnnm, 6 atoms in the primitive cell, 14.78 Å³ per atom, 9.44 g/cm³", "Neighbours: Os has 6 P (2 at 2.36 and 4 at 2.38 Å) and 2 Os at 2.94 Å [OsP₆ octahedron, angles 76 to 104°]. P has 1 P at 2.24 Å and 3 Os (1 at 2.36 and 2 at 2.38 Å).", "Formation energy: −0.607 eV per atom, from hcp Os (space group P6_3/mmc) and black P (space group Cmce; measured enthalpies usually start from red P or else from white P, which lies higher).", "Magnetism: no moments survive from a start with parallel spins.", "Band gap (r²SCAN): 0.90 eV, indirect, from a point near k = (0, 0.37, 0.19) to a point near k = (0, 0, 0.15). The least direct gap is 1.20 eV, at a point near k = (0, 0, 0.06). Here k is in the reciprocal axes of the conventional cell.", "Band gap in r²SCAN, with spin–orbit coupling: 0.87 eV, against 0.90 eV without it. With it the least direct gap is 1.04 eV.", "In r²SCAN the coupling raises the formation energy by 0.016 eV per atom, to −0.591."]}, "run_times": {"this_calculation": ["The learned potential PET-MAD, first guess at the structure, which DFT may not use (6 atoms): 11 s on 4 vCPUs (AMD EPYC).", "r²SCAN single point, 3 runs (6 atoms): from 5 s (144 k-points) to 8 s (420 k-points) on 4 vCPUs (Intel Xeon), summing to 20 s.", "r²SCAN relaxation (6 atoms, 216 k-points, 6 steps): 11 s on 4 vCPUs (Intel Xeon).", "r²SCAN single point with band energies, 4 runs (6 atoms, 270 k-points): from 6 s (bands at 7 k-points) to 11 s (bands at 248 k-points) on 4 vCPUs (Intel Xeon), summing to 32 s.", "r²SCAN+SOC single point with band energies (6 atoms, 144 k-points, bands at 16 k-points): 10 s on 4 vCPUs (Intel Xeon).", "Together these used 5.6 vCPU-minutes."]}}